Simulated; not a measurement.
{"formula": "Cu2InGaTe4", "space_group": "I-4", "property": "surface energy and band edges", "of": {"face": "(1 0 1)", "terminations": ["Cu, with Te at 0.59 Å and Cu at 1.36 Å beneath it as cut", "Te, with Ga at 0.83 Å beneath it as cut"]}, "method": {"name": "r²SCAN+rVV10 on a slab, with HSE06 for the band edges that are marked so", "program": "dft", "known_error": "In our tests on ten faces, ionisation energies were on average 0.4 eV off in HSE06 and 0.8 in r²SCAN, and up to 1.1 and 1.7 too low (MgO), and seven faces' affinities 0.3 and 0.4 eV off on average, and up to 0.9 and 1.2; the surface energy is untested."}, "notes": ["The cut breaks 7.2 Cu–Te (2.56 to 2.57 Å) and 2.4 Ga–Te (2.65 Å) bonds per nm², for the two new faces together.", "The slab's two sides differ, so its energy and stress are their means, and any pair of numbers is in the order of the terminations.", "The slab is bare and stoichiometric. A learned potential (PET-OMat) chose its cut and starting positions, from which r²SCAN+rVV10 relaxed it, with its middle held. A reconstruction may have been missed.", "The remaining notes are on the crystal's structure and ground state.", "r²SCAN+rVV10 puts Cu's and Ag's filled d levels too high, so such a compound's gap is typically 0.6 to 1.1 eV too narrow, and can close.", "With spin–orbit coupling a gap in r²SCAN+rVV10 is usually too narrow, so it needn't be nearer the real one than the gap without."], "caution": "Some of these results are doubtful; see the notes after them.", "structure": {"cell": {"a": 6.096, "c": 12.202}, "sites": [["Cu", "2a", 0, 0, 0], ["Cu", "2c", 0, 0.5, 0.25], ["In", "2b", 0, 0, 0.5], ["Ga", "2d", 0, 0.5, 0.75], ["Te", "8g", 0.2273, 0.2377, 0.1299]], "relaxed_in": "r²SCAN+rVV10", "starting_structure": "a calculated one from the Materials Project", "slab": {"atoms": 32, "thickness_A": 21.8, "surface_cell": {"a": 6.1, "b": 7.47, "gamma": 114.1}}}, "values": {"mean_surface_energy_J_per_m2": 0.53, "ionisation_energy_eV": [4.8, 4.87], "electron_affinity_eV": [4.16, 4.23], "ionisation_energy_hse06_eV": [5.16, 5.21], "electron_affinity_hse06_eV": [3.94, 3.99], "mean_tensile_surface_stress_averaged_over_directions_N_per_m": 0.3, "outer_atoms_move_out_from_slab_middle_A": [{"Cu": -1.1}, {"Te": -0.08}]}, "ground_state": {"method": "r²SCAN+rVV10", "program": "dft", "energy_above_hull_meV_per_atom": 4, "magnetic_order": "none"}, "notes_on_the_results": {"notes": ["Relaxing forms new Cu–Cu bonds of 2.83 Å.", "It moves Cu atoms by up to 1.4 Å, so the values are of a face that has rearranged, and may no longer end as it was cut.", "The values leave out spin–orbit coupling, which takes the crystal's gap from 0.64 to 0.45 eV, and can move both band edges.", "Another cut of this face gives 0.55 J/m², as the mean of its two sides."]}, "run_times": {"this_property": ["The learned potential PET-OMat, first guess at the structure, which DFT may not use (8 atoms): 8 s on 4 vCPUs (Intel Xeon).", "The learned potential PET-OMat, screening and relaxations of candidate slabs, 3 runs (at most 128 atoms): from 92 s (1 face) to 4.6 min (14 faces) on 16 vCPUs, summing to 7.8 min.", "r²SCAN+rVV10 single point, 21 runs: from 14 s (24 atoms, 9 k-points, cell with vacuum) to 5.4 min (64 atoms, 45 k-points, cell with vacuum) on 16 vCPUs, summing to 24 min.", "r²SCAN+rVV10 single point (8 atoms, 150 k-points): 38 s on 4 vCPUs (AMD EPYC).", "r²SCAN+rVV10 single point, 3 runs: from 12 s (8 atoms, 128 k-points) to 2.7 min (24 atoms, 16 k-points, cell with vacuum) on 4 vCPUs, summing to 3.7 min.", "r²SCAN+rVV10 relaxation in a fixed cell (24 atoms, 9 k-points, cell with vacuum, 5 steps): 94 s on 4 vCPUs (AMD EPYC 9R45).", "r²SCAN+rVV10 relaxation in a fixed cell, 7 runs (cell with vacuum): from 36 s (24 atoms, 12 k-points, 5 steps) to 6.3 min (64 atoms, 8 k-points, 17 steps) on 16 vCPUs (AMD EPYC), summing to 12 min.", "r²SCAN+rVV10 single point with band energies, 4 runs (cell with vacuum): from 61 s (32 atoms, 20 k-points, bands at 20 k-points) to 3.2 min (64 atoms, 15 k-points, bands at 17 k-points) on 16 vCPUs (AMD EPYC), summing to 7.4 min.", "r²SCAN+rVV10 single point with band energies (8 atoms, 75 k-points, bands at 1 k-point): 11 s on 4 vCPUs (AMD EPYC).", "HSE06 single point with band energies (8 atoms, 75 k-points, bands at 3 k-points): 53 s on 16 vCPUs (AMD EPYC).", "HSE06 single point, 4 runs (cell with vacuum): from 61 s (24 atoms, 9 k-points) to 5.5 min (48 atoms, 6 k-points) on 16 vCPUs (AMD EPYC), summing to 9.1 min.", "Together these used 17 vCPU-hours.", "These runs were for 5 cuts of its faces together."]}}